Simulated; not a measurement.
{"formula": "Ag2SO4", "space_group": "Fddd", "property": "an error bar on a formation energy", "method": {"name": "BEEF-vdW's ensemble, starting from the crystal as relaxed in r²SCAN", "program": "VASP 6.6.1", "settings": {"compare": "elements"}, "run_in": "BEEF-vdW", "as_run": ["Energies in BEEF-vdW, by VASP. Each spread is one standard deviation over its ensemble of functionals, with the structures and densities held.", "The crystal was relaxed again in BEEF-vdW, without spin, as its ground state had no moments, and its volume grew by 9.2%."], "by_quantity": ["formation energy: BEEF-vdW, with its ensemble's spread"], "in_general": "The crystal, its elements and competing phases are relaxed in BEEF-vdW, which has an ensemble of variants (Wellendorff et al., 2012). All variants are GGAs with the same dispersion, so their spread misses shared errors. Of our 124 nonmagnetic compounds, 65% had a measured enthalpy within one spread. BEEF-vdW's formation enthalpies averaged 0.18 eV per atom too shallow for insulators, 0.12 for carbides, nitrides and borides, and about right for intermetallics. VASP gives the energies, their parts, forces and stresses, and ASE makes the ensemble's members from the parts. Our own scripts step the structures to their minima, take differences between phases, and work out the members' spread and shares."}, "notes": ["Energies in BEEF-vdW, by VASP. Each spread is one standard deviation over its ensemble of functionals, with the structures and densities held.", "It wasn't set against any competing phase."], "caution": "Some of these results are doubtful; see the notes after them.", "structure": {"origin_choice": 2, "cell": {"a": 5.573, "b": 10.963, "c": 12.541}, "sites": [["Ag", "16f", 0.125, 0.4263, 0.125], ["S", "8a", 0.125, 0.125, 0.125], ["O", "32h", 0.0267, 0.2955, 0.4436]], "relaxed_in": "r²SCAN", "starting_structure": "a measured one from the Crystallography Open Database"}, "values": {"formation_energy_in_BEEF-vdW_in_eV_per_atom": "-0.871 (relaxed again to a volume 9% larger than its ground state's)", "spread_of_the_formation_energy_over_BEEF-vdW's_ensemble_in_eV_per_atom": "0.147 (relaxed again to a volume 9% larger than its ground state's)"}, "notes_on_the_results": {"notes": ["The crystal was relaxed again in BEEF-vdW, without spin, as its ground state had no moments, and its volume grew by 9.2%.", "Formation energy: −0.871 eV per atom, with a spread of 0.147, from fcc Ag (space group Fm-3m), orthorhombic S₈ (space group Fddd) and O₂ molecules.", "In BEEF-vdW the crystal relaxed again to a volume 9% larger than its ground state's. So a difference from a value for the ground state's structure may be partly the structure's."], "on_the_method": {"uncertainty_of_the_calculation": {"formation energy": "0.15 eV per atom"}}}, "run_times": {"this_calculation": ["VASP, BEEF-vdW single point (14 atoms, 32 k-points, light settings): 40 s on 16 vCPUs (Intel Xeon).", "The learned potential PET-OMat, finite-difference Hessian to precondition DFT's relaxation, 3 runs (14 atoms): 11 to 12 s each on 4 vCPUs, summing to 35 s.", "VASP, BEEF-vdW relaxation, 3 runs (14 atoms): from 2.7 min (32 k-points, 4 steps) to 5.4 min (32 k-points, 5 steps) on 16 vCPUs, summing to 13 min.", "VASP, BEEF-vdW single point with its error ensemble, 3 runs: from 16 s (1 atom, 18×18×18 k-mesh) to 4.4 min (2 atoms, 1 k-point, spin-polarised) on 16 vCPUs, summing to 6.3 min.", "VASP, BEEF-vdW single point with its error ensemble (32 atoms, 32 k-points): 2.8 min on 32 vCPUs (AMD EPYC).", "Together these used 6.8 vCPU-hours."]}}